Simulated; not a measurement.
{"material": "amorphous Sn₇₃In₂₇ oxide", "family": "amorphous oxide semiconductors", "design": {"base": "Sn", "second": "In", "second_percent": 27, "third": null, "third_percent": 0, "fourth": null, "fourth_percent": 0}, "nominal_atomic_percent": {"In": 9.42, "O": 65.1, "Sn": 25.48}, "method": "One cell of this glass, which learned potentials quenched from the melt and DFT then relaxed. One cell's values scatter about the glass's. Springs kept the hot anions from pairing. So fast a quench leaves more disorder than a real glass has, and the composition may really crystallise or unmix. VASP then calculated the cells in r²SCAN+rVV10 at one k-point, without spin. A cell counts as relaxed if no force is over 0.15 eV/Å. A learned potential proposes how the ions follow a strain or a field, and directions in which it slides are pinned. That can leave one cell's modulus a fifth too high. The moduli are Voigt's averages, an upper bound. Neighbours are counted within 1.32 times the cation's usual distance to its three nearest anions, and their means are over the cations. The mean bond length averages each kind of bond's median. The formation energy is from the elements' crystals and molecules, whose runs had their own cutoff and k-meshes, with no correction. The electrons' responses are plain r²SCAN's. ε∞ is from our DFT code, by perturbation theory on a 3×3×3 mesh, with the cells as VASP had relaxed them. The ions' part of κ is VASP's, with Born charges from a finite field at one k-point. The spectrum is VASP's, of independent electrons on a 3×3×3 mesh, with the empty bands raised by HSE06's shift. Tauc's line is fitted where α is 30,000 to 200,000 per cm, and no gap is given where it ends well below the cells' lowest transitions. The index is at 633 nm, from our DFT code's ε∞, with that spectrum's dispersion.", "check_against_measurements": {"summary": "Against measurements on dense films and bulk glasses of oxides and oxynitrides, this method's mean error, and its root-mean-square error in a change, were: density 1% low and 5% (45 cases); Young's modulus 18% low and 21% (29 cases); index 1% high and 3% (34 cases); dielectric constant κ 3% low and 37% (76 cases); Tauc gap 13% low and 23% (31 cases, and 1 with no value). Over amorphous materials of all sorts, they were 1% high and 2% for 50 bond lengths, and 1% high and 13% for 53 coordination numbers. No formation energy or thermal conductivity was compared. Those cases had ε∞ from VASP's finite field at one k-point, so the index and κ with our DFT code's ε∞ haven't been compared with measurements.", "properties": {"density": {"bar": "met", "least_change_taken_as_resolved": "12%"}, "Young's modulus": {"bar": "missed, with an error in a change of 21% (23% among films), against a bar of 11% and 64% for predicting no change", "least_change_taken_as_resolved": "26%"}, "refractive index": {"bar": "missed, with an error in a change of 4.1% among films, against a bar of 3.5% and 19% for predicting no change", "least_change_taken_as_resolved": "7%"}, "dielectric constant κ": {"bar": "missed, with an error in a change of 37% (45% among films), against a bar of 15% and 90% for predicting no change", "least_change_taken_as_resolved": "57%"}, "mean bond length": {"bar": "missed, with an error in a change of 2.7% among films, against a bar of 2% and 22% for predicting no change", "least_change_taken_as_resolved": "4%"}, "mean coordination number": {"bar": "missed, with an error in a change of 13% (15% among films), against a bar of 10% and 69% for predicting no change", "least_change_taken_as_resolved": "17%"}}}, "atoms_in_the_cell": {"In": 10, "O": 67, "Sn": 26}, "density_g_per_cm3": 6.77, "youngs_modulus_gpa": 119.038, "mean_coordination": 5.778, "mean_bond_length_angstrom": 2.085, "formation_energy_ev_per_atom": -1.758, "static_dielectric_constant": 16.769, "refractive_index": 2.197, "tauc_gap_ev": 1.936, "bulk_modulus_gpa": 117.777, "shear_modulus_gpa": 44.699, "electronic_dielectric_constant": 4.522, "hse06_gap_between_levels_at_gamma_ev": 1.845, "failures": [], "structure_from_the_learned_potential": {"cubic_cell_side_angstrom": 10.937, "positions_angstrom": {"In": [[5.437, 1.118, 0.454], [7.357, 4.128, 1.021], [3.104, 6.106, 2.833], [4.073, 5.291, 6.348], [5.04, 4.463, 9.782], [1.693, 2.688, 0.931], [9.062, 7.932, 9.196], [8.867, 4.539, 8.782], [1.594, 4.139, 8.57], [10.691, 4.412, 2.809]], "O": [[6.909, 2.991, 4.688], [2.084, 4.049, 6.37], [6.041, 4.752, 2.649], [10.417, 4.112, 5.049], [2.382, 2.56, 9.815], [3.73, 4.553, 8.268], [6.524, 5.667, 10.733], [10.595, 6.523, 2.033], [0.431, 6.022, 7.481], [0.295, 2.32, 2.62], [6.158, 0.03, 4.828], [9.416, 0.802, 7.387], [8.65, 4.706, 2.647], [10.661, 3.373, 8.075], [1.626, 9.062, 6.881], [4.84, 7.882, 4.797], [1.84, 7.516, 1.205], [7.97, 8.173, 0.198], [5.348, 1.564, 2.707], [4.446, 9.551, 7.008], [4.289, 9.687, 2.204], [7.072, 10.367, 2.563], [9.106, 1.514, 4.553], [0.961, 0.015, 8.69], [2.264, 10.224, 10.863], [4.358, 6.975, 1.401], [0.358, 8.192, 9.597], [7.343, 8.694, 5.518], [8.752, 3.371, 10.583], [7.046, 9.264, 8.402], [3.287, 1.318, 1.212], [0.056, 1.164, 0.022], [5.304, 7.049, 7.758], [10.569, 9.009, 1.075], [7.787, 2.22, 1.888], [3.248, 8.23, 9.339], [1.429, 5.274, 3.74], [8.296, 6.37, 5.174], [6.16, 5.133, 5.951], [4.001, 4.8, 4.299], [2.374, 8.01, 3.72], [2.688, 6.824, 6.404], [4.685, 2.46, 5.961], [0.692, 1.394, 5.765], [1.28, 10.428, 2.935], [6.531, 1.126, 7.423], [9.504, 8.679, 3.333], [9.658, 6.062, 10.064], [8.181, 6.474, 8.004], [3.134, 4.224, 1.679], [0.076, 7.342, 4.849], [4.661, 0.129, 9.605], [6.607, 3.855, 8.596], [9.417, 0.213, 2.03], [9.342, 10.064, 9.682], [8.399, 3.625, 6.838], [0.426, 4.304, 0.752], [6.983, 7.767, 2.654], [5.466, 3.175, 0.4], [3.117, 1.046, 7.31], [5.343, 8.752, 10.757], [9.714, 8.818, 7.23], [3.423, 10.651, 4.906], [10.47, 10.119, 5.078], [2.932, 2.133, 3.804], [7.448, 0.798, 10.474], [1.816, 5.888, 9.723]], "Sn": [[9.128, 1.616, 0.517], [6.906, 6.975, 6.611], [1.687, 7.425, 8.267], [3.187, 0.264, 2.921], [9.337, 8.308, 5.291], [6.491, 3.134, 6.768], [6.034, 9.121, 3.832], [2.768, 0.684, 9.307], [9.964, 2.572, 6.302], [4.907, 0.422, 6.363], [8.614, 9.28, 1.701], [2.562, 2.246, 5.749], [7.265, 1.29, 3.581], [6.27, 7.274, 0.873], [7.91, 0.11, 8.605], [3.098, 8.662, 5.507], [0.779, 5.59, 5.58], [0.538, 8.162, 2.839], [0.06, 10.415, 6.979], [7.398, 4.911, 4.149], [5.112, 8.824, 8.747], [10.69, 0.65, 3.607], [0.27, 10.106, 10.47], [0.389, 6.252, 0.18], [4.471, 3.402, 2.873], [3.404, 8.61, 0.544]]}}, "structure_relaxed_by_dft": {"cubic_cell_side_angstrom": 10.918, "positions_angstrom": {"In": [[5.444, 1.084, 0.469], [7.344, 4.115, 1.008], [3.1, 6.094, 2.83], [4.055, 5.269, 6.331], [4.995, 4.432, 9.785], [1.688, 2.685, 0.932], [9.046, 7.922, 9.171], [8.845, 4.543, 8.76], [1.587, 4.122, 8.564], [10.667, 4.414, 2.803]], "O": [[6.903, 2.995, 4.677], [2.062, 4.039, 6.351], [6.023, 4.756, 2.63], [10.379, 4.103, 5.038], [2.4, 2.557, 9.804], [3.714, 4.53, 8.246], [6.5, 5.645, 10.696], [10.567, 6.519, 2.035], [0.413, 6.015, 7.478], [0.287, 2.319, 2.616], [6.143, 0.028, 4.821], [9.4, 0.799, 7.37], [8.63, 4.702, 2.633], [10.645, 3.354, 8.061], [1.631, 9.054, 6.879], [4.838, 7.861, 4.797], [1.839, 7.5, 1.209], [7.96, 8.146, 0.191], [5.336, 1.553, 2.719], [4.44, 9.534, 6.997], [4.295, 9.667, 2.216], [7.057, 10.352, 2.536], [9.085, 1.496, 4.552], [0.967, 0.019, 8.679], [2.276, 10.205, 10.853], [4.356, 6.953, 1.396], [0.363, 8.18, 9.584], [7.326, 8.7, 5.498], [8.744, 3.358, 10.546], [7.037, 9.253, 8.383], [3.294, 1.312, 1.202], [0.076, 1.168, 0.031], [5.291, 7.044, 7.767], [10.557, 8.991, 1.072], [7.777, 2.216, 1.887], [3.246, 8.209, 9.338], [1.425, 5.267, 3.738], [8.274, 6.375, 5.149], [6.142, 5.135, 5.941], [4.004, 4.788, 4.285], [2.376, 8.006, 3.717], [2.684, 6.812, 6.402], [4.672, 2.463, 5.935], [0.694, 1.386, 5.758], [1.281, 10.407, 2.92], [6.526, 1.129, 7.402], [9.485, 8.676, 3.328], [9.635, 6.052, 10.044], [8.163, 6.468, 7.97], [3.131, 4.216, 1.66], [0.075, 7.328, 4.852], [4.668, 0.11, 9.572], [6.567, 3.844, 8.589], [9.406, 0.21, 2.021], [9.328, 10.059, 9.678], [8.379, 3.616, 6.835], [0.424, 4.302, 0.747], [6.969, 7.738, 2.655], [5.459, 3.144, 0.407], [3.116, 1.051, 7.306], [5.349, 8.747, 10.754], [9.703, 8.812, 7.224], [3.417, 10.639, 4.899], [10.469, 10.094, 5.063], [2.911, 2.133, 3.788], [7.436, 0.794, 10.456], [1.822, 5.874, 9.71]], "Sn": [[9.12, 1.613, 0.514], [6.873, 6.982, 6.591], [1.689, 7.406, 8.256], [3.179, 0.265, 2.915], [9.317, 8.294, 5.284], [6.469, 3.14, 6.757], [6.015, 9.108, 3.811], [2.776, 0.682, 9.297], [9.94, 2.562, 6.292], [4.9, 0.424, 6.354], [8.602, 9.26, 1.688], [2.556, 2.24, 5.734], [7.254, 1.286, 3.582], [6.267, 7.243, 0.868], [7.899, 0.114, 8.585], [3.095, 8.648, 5.504], [0.76, 5.574, 5.577], [0.539, 8.152, 2.838], [0.07, 10.403, 6.963], [7.373, 4.914, 4.132], [5.102, 8.823, 8.745], [10.672, 0.646, 3.596], [0.28, 10.093, 10.455], [0.386, 6.253, 0.179], [4.465, 3.391, 2.857], [3.406, 8.59, 0.552]]}}, "run_times": ["r²SCAN response to a field in our DFT code, 4 runs (98 to 103 atoms): 28 to 31 s each on one H100."]}